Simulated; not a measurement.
{"formula": "Tl2Cr2SnSe6", "space_group": "C2/m", "property": "relaxed structure and formation energy", "method": {"name": "r²SCAN+rVV10", "program": "our DFT code"}, "notes": ["A learned potential took the relaxation's first steps, and DFT finished it. No distortion of lower symmetry was looked for, except any that an order of spins or orbitals brings, so the crystal may be unstable against one.", "The values with spin–orbit coupling rest on a further run, with no atom moved and the spins started along c. All the others leave it out. In our tests on six compounds, our DFT code and VASP differed by 0.01 eV per atom on average in the coupling's effect on the formation energy.", "The hull is built from a list of measured and predicted phases of these elements, in the same method. Most of those were relaxed by a learned potential and then loosely by DFT, which in a few left the potential's cell as it was.", "In our tests the cohesive energies of 22 transition metals missed by 0.4 eV per atom on average, and a compound carries its elements' errors in proportion.", "Without spin–orbit coupling, which lowers free atoms of Tl, Pb, Bi and Po, the cohesive energy is too high.", "A label such as Se1 counts that element's sites, in the structure's order.", "Our list of phases has no other structure of this formula, so none was compared.", "Its gap is called direct or indirect in the zone of the magnetic cell, which is twice as large as the crystal's primitive cell and folds its bands.", "Without a U, the gap in r²SCAN+rVV10 of a compound with moments on an open d shell can be several times too narrow.", "r²SCAN+rVV10 can choose the wrong magnetic order, or give one to a crystal that really has none."], "structure": {"cell": {"a": 6.512, "b": 11.339, "c": 7.935, "beta": 105.11}, "sites": [["Tl", "4g", 0, 0.1598, 0], ["Cr", "4h", 0, 0.332, 0.5], ["Sn", "2c", 0, 0, 0.5], ["Se", "4i", 0.2945, 0, 0.3148], ["Se", "8j", 0.2357, 0.1739, 0.6876]], "relaxed_in": "r²SCAN+rVV10", "before_relaxation": {"source": "a calculated one from the Alexandria database", "space_group": "C2/m", "cell": {"a": 6.6, "b": 11.525, "c": 7.986, "beta": 104.95}, "sites": [["Tl", "4g", 0, 0.1589, 0], ["Cr", "4h", 0, 0.3318, 0.5], ["Sn", "2c", 0, 0, 0.5], ["Se", "4i", 0.298, 0, 0.3175], ["Se", "8j", 0.2346, 0.1766, 0.6847]]}}, "values": {"formation_energy_eV_per_atom": -0.656, "energy_above_hull_meV_per_atom": 0, "cohesive_energy_eV_per_atom": 3.55, "band_gap_eV": 0.55, "gap_is_direct": false, "least_direct_gap_eV": 0.72, "density_g_per_cm3": 6.49, "volume_Å3_per_atom": 25.71, "magnetic_order": "antiferromagnetic", "kind_of_order_is_decided_in_this_method": true, "net_moment_μB_per_formula_unit": 0.0, "formation_energy_with_spin_orbit_eV_per_atom": -0.628, "band_gap_with_spin_orbit_eV": 0.47, "dimensions_of_bonding": 3, "is_polar": false, "nearest_neighbours_Å": {"Cr–Se": 2.55, "Sn–Se": 2.7, "Tl–Se": 3.23}, "neighbours": {"Tl": "6 Se (2 at 3.23, 2 at 3.24 and 2 at 3.27 Å) and 1 Tl at 3.62 Å", "Cr": "6 Se (2 at 2.55, 2 at 2.56 and 2 at 2.57 Å) [CrSe₆ octahedron, angles 84 to 92°]", "Sn": "6 Se at 2.70 Å [SnSe₆ octahedron, angles 85 to 95°]", "Se1": "2 Cr at 2.56 Å, 1 Sn at 2.70 Å and 2 Tl at 3.27 Å", "Se2": "2 Cr at 2.55 and 2.57 Å, 1 Sn at 2.70 Å and 2 Tl at 3.23 and 3.24 Å"}, "shortest_distances_of_other_pairs_Å": {"Cr–Cr": 3.75, "Cr–Sn": 3.76}, "lowest_mixture_of_other_formulas": [{"formula": "TlCr3Se5", "space_group": "C2/m", "share_of_atoms": 0.545, "formation_energy_eV_per_atom": -0.804, "structure_is_from": "the Materials Project"}, {"formula": "Tl2SnSe3", "space_group": "Pnma", "share_of_atoms": 0.364, "formation_energy_eV_per_atom": -0.482, "structure_is_from": "the Materials Project"}, {"formula": "SnSe2", "space_group": "P-3m1", "share_of_atoms": 0.091, "formation_energy_eV_per_atom": -0.443, "structure_is_from": "the Materials Project"}], "energy_above_that_mixture_meV_per_atom": -1}, "notes_on_the_results": {"notes": ["Through its 6 Se, Tl shares edges with 3 Tl, 4 Cr and 2 Sn, and corners with 4 Cr and 2 Sn. Through its 6 Se, Cr shares edges with 4 Tl, 3 Cr and 3 Sn, and corners with 4 Tl. Through its 6 Se, Sn shares edges with 4 Tl and 6 Cr, and corners with 4 Tl.", "The formation energy is relative to hcp Tl, antiferromagnetic bcc Cr, grey Sn and trigonal Se.", "The relaxed crystal is itself among the listed phases, one from Alexandria."], "on_the_method": {"known_error": "On compounds with a large volume per atom in our tests, it missed measured formation enthalpies by 0.06 eV per atom and volumes by 1.7% on average. Its competing phases and elements may have used any of our builds. Put on one zero, their energies agreed within 0.13 meV per atom in nine of ten, but about one magnetic run in fifty ended in another state."}}, "run_times": {"relaxation_and_ground_state": ["The learned potential PET-OMat, first guess at the structure, which DFT may not use (11 atoms): 11 s on 4 vCPUs (AMD EPYC).", "Our DFT code, r²SCAN+rVV10 single point, 4 runs (11 atoms): from 12 s (48 k-points, light settings) to 31 s (48 k-points, spin-polarised, light settings) on 4 vCPUs (Intel Xeon), summing to 82 s.", "Our DFT code, r²SCAN+rVV10 single point, 13 runs (spin-polarised): from 6 s (22 atoms, 24 k-points, light settings) to 21 s (11 atoms, 192 k-points) on 16 vCPUs, summing to 2.5 min.", "Our DFT code, r²SCAN+rVV10 relaxation, 7 runs (spin-polarised): from 14 s (11 atoms, 192 k-points, 2 steps) to 67 s (22 atoms, 36 k-points, 5 steps) on 16 vCPUs, summing to 3.8 min.", "Our DFT code, r²SCAN+rVV10 single point with band energies, 4 runs (22 atoms, spin-polarised): from 33 s (96 k-points, bands at 23 k-points) to 76 s (96 k-points, bands at 101 k-points) on 16 vCPUs, summing to 3.1 min.", "Our DFT code, r²SCAN+rVV10+SOC single point with band energies (22 atoms, 24 k-points, bands at 15 k-points): 59 s on 16 vCPUs (AMD EPYC).", "Together these used 2.9 vCPU-hours."]}}